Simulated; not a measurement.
{"formula": "LaMg", "space_group": "Pm-3m", "property": "relaxed structure and ground state", "method": {"name": "RPBE", "program": "dft", "in_general": "The crystal is relaxed with density functional theory in a plane-wave PAW code, using RPBE, a GGA functional, with spin. DFT starts from a learned potential's guess (PET-MAD or PET-OMat) where that lies near the starting structure, and from the starting structure too where the guess goes far. A few collinear magnetic orders are tried wherever a moment survives, and the relaxation keeps the starting symmetry unless such an order lowers it. All this is at 0 K, for perfectly ordered crystals, without zero-point energy, spin–orbit coupling, a Hubbard U or long-range dispersion forces."}, "values": {"volume_Å3_per_atom": 32.4, "density_g_per_cm3": 4.18, "formation_energy_eV_per_atom": -0.123, "band_gap_eV": 0.0, "magnetic_order": "none"}, "structure": {"cell": {"a": 4.016}, "sites": [["La", "1a", 0, 0, 0], ["Mg", "1b", 0.5, 0.5, 0.5]], "relaxed_in": "RPBE", "starting_structure": "a measured one from the Crystallography Open Database", "before_relaxation": {"space_group": "Pm-3m", "cell": {"a": 3.97}, "sites": [["La", "1a", 0, 0, 0], ["Mg", "1b", 0.5, 0.5, 0.5]]}}, "measured": ["Measured at an unlisted temperature: a = 3.970 Å (Iandelli and Palenzona, Journal of the Less-Common Metals 9, 1, 1965; COD 1523871). The relaxed volume is 3.5% larger."], "notes_on_the_results": {"notes": ["Relaxed LaMg: space group Pm-3m, 2 atoms in the primitive cell, 32.40 Å³ per atom, 4.18 g/cm³", "Neighbours: La has 8 Mg at 3.48 Å and 6 La at 4.02 Å. Mg has 8 La at 3.48 Å [cube].", "Formation energy: −0.123 eV per atom, from double hcp La (space group P6_3/mmc) and hcp Mg (space group P6_3/mmc).", "Magnetism: no moments. No lower state came from starting with parallel or opposed spins.", "Band gap (RPBE): none, so it is a metal. The density of states at the Fermi level, averaged over about 0.1 eV, is 1.17 per eV per atom."]}, "run_times": {"this_calculation": ["RPBE single point, 8 runs: from 3 s (2 atoms, 128 k-points, spin-polarised) to 6 s (4 atoms, 432 k-points, spin-polarised, light settings) on 4 vCPUs, summing to 32 s.", "RPBE relaxation, 2 runs (2 atoms): 3 s (3,456 k-points, 2 steps) and 6 s (1,458 k-points, 4 steps) on 4 vCPUs.", "RPBE single point with band energies (2 atoms, 686 k-points, bands at 140 k-points): 3 s on 4 vCPUs (Intel Xeon).", "Together these used 2.9 vCPU-minutes."]}}